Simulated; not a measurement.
{"formula": "Ce3Pt4", "space_group": "R-3", "property": "electric field gradients and quadrupole couplings", "method": {"name": "r²SCAN", "program": "dft", "known_error": "These runs use the DFT code's usual PAW data, as the ground state did."}, "notes": ["The gradients are for atoms at rest. Vzz is the tensor's principal value of largest size. A site's number counts its element's sites in the structure's order.", "Spin–orbit coupling is left out, which can move the gradients at and beside Ce and Pt. In our tests it moved some heavy elements' by next to nothing, and Bi's in Bi₂Se₃ by over half.", "The gradients are those of the magnetic state, whose order, uneven filling of the orbitals or slight distortion can give a site a gradient or an asymmetry that the structure's symmetry forbids. Where it makes a site's atoms differ, the largest is given.", "The remaining notes are on the crystal's structure and ground state.", "r²SCAN leaves the 4f electron of trivalent Ce at the Fermi level, which can make an insulator a metal. A partly filled 4f shell has several states in r²SCAN, and a calculation can end in one that is up to 0.1 eV per atom above the lowest.", "r²SCAN can give a metal moments that are too large, or that the real one lacks, and can choose the wrong order."], "caution": "The crystal's structure or ground state is in some doubt; see the notes after the results.", "structure": {"cell": {"a": 13.697, "c": 5.741}, "sites": [["Ce", "18f", 0.0437, 0.2095, 0.241], ["Pt", "3a", 0, 0, 0], ["Pt", "3b", 0, 0, 0.5], ["Pt", "18f", 0.0565, 0.2776, 0.7212]], "relaxed_in": "r²SCAN", "starting_structure": "a calculated one from the Materials Project"}, "values": {"sites": {"Ce": {"Vzz_1e21_V_per_m2": null}, "Pt1": {"Vzz_1e21_V_per_m2": -39.3, "asymmetry": 0.0, "Vzz_axis": "along c (towards a neighbouring Pt)"}, "Pt2": {"Vzz_1e21_V_per_m2": -39.4, "asymmetry": 0.0, "Vzz_axis": "along c (towards a neighbouring Pt)"}, "Pt3": {"Vzz_1e21_V_per_m2": 20.7, "asymmetry": 0.71, "Vzz_axis": "at 34° to its shortest bond (to Ce)"}}}, "ground_state": {"method": "r²SCAN", "program": "dft", "energy_above_hull_meV_per_atom": 4, "magnetic_order": "ferromagnetic", "kind_of_order_is_decided_in_this_method": false}, "notes_on_the_results": {"notes": ["In 10²¹ V/m², Vzz comes out as −4.16 (asymmetry 0.45) at Ce. That isn't given as a value, since the f shell may be partly filled, and this calculation can't be relied on for which of its orbitals are filled.", "By Löwdin's projections in the DFT code, Pt1's d orbitals hold 8.96 electrons, and dxy + dx²−y² − (dxz + dyz)/2 − dz² is +0.07, with z along the axis of Vzz; Pt2's d orbitals hold 9.00 electrons, and dxy + dx²−y² − (dxz + dyz)/2 − dz² is +0.08, with z along the axis of Vzz; Pt3's d orbitals hold 9.01 electrons, and dxy + dx²−y² − (dxz + dyz)/2 − dz² is +0.03, with z along the axis of Vzz. These counts move charge from anions to cations, so they compare only between sites with like neighbours, and to about 0.03 electron. A positive imbalance makes Vzz more positive, but uneven p orbitals, which aren't counted, often outweigh it.", "The gradient at Pt1, Pt2 and Pt3 is what is left of large parts that cancel.", "We haven't compared a gradient at Pt1, Pt2 and Pt3 with measurement, so the known error doesn't cover it.", "The remaining notes are on the crystal's structure and ground state.", "The magnetic order is undecided, since the lowest states are too close to rank with confidence."]}, "run_times": {"this_property": ["r²SCAN single point with electric field gradients (14 atoms, 625 k-points, spin-polarised): 2.5 min on 16 vCPUs (Intel Xeon).", "r²SCAN single point with electric field gradients on a coarser k-mesh as a check (14 atoms, 320 k-points, spin-polarised): 2.8 min on 16 vCPUs (Intel Xeon).", "r²SCAN single point (14 atoms, 320 k-points, spin-polarised): 14 min on 16 vCPUs (AMD EPYC).", "Together these used 5.2 vCPU-hours."]}}